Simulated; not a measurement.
{"formula": "CaMg2WO6", "space_group": "R3", "property": "elastic stiffness", "method": {"name": "r²SCAN, from the stresses under strains of about 1% with the atoms relaxed, at 0 K", "program": "dft", "known_error": "In our tests of r²SCAN on semiconductors and insulators without moments, the bulk modulus was typically 6% from the measured one (167 crystals), and the shear modulus 4%, mostly too high (57)."}, "notes": ["The constants are the independent ones, in Voigt's notation, with x along a and y in the plane of a and b.", "The first three moduli are a polycrystal's, as Hill's means of Reuss's and Voigt's bounds, and they give the sound speeds and the Debye temperature. The hydrostatic bulk modulus is a single crystal's, in the limit of zero pressure. The minimum conductivity is Cahill's estimate of what vibrations alone would carry in the same solid fully disordered, at high temperature, and isn't the crystal's.", "An elastically stable crystal can still have unstable vibrations.", "The values leave out spin–orbit coupling.", "The remaining notes are on the crystal's structure and ground state.", "In a wide-gap oxide of Ti, V, Nb, Ta, Mo or W, the gap in r²SCAN is typically 0 to 15% below the measured edge of absorption, by our tests.", "With spin–orbit coupling a gap in r²SCAN is usually too narrow, so it needn't be nearer the real one than the gap without."], "structure": {"cell": {"a": 5.282, "c": 14.267}, "sites": [["Ca", "3a", 0, 0, 0], ["Mg", "3a", 0, 0, 0.217], ["Mg", "3a", 0, 0, 0.7192], ["W", "3a", 0, 0, 0.5173], ["O", "9b", 0.0258, 0.3445, 0.121], ["O", "9b", 0.0767, 0.7054, 0.2761]], "relaxed_in": "r²SCAN", "starting_structure": "a calculated one from the Alexandria database"}, "values": {"bulk_modulus_GPa": 134, "shear_modulus_GPa": 68.0, "young_modulus_GPa": 175, "poisson_ratio": 0.28, "elastically_stable": true, "elastic_constants_GPa": {"C11": 246, "C12": 104, "C13": 72.5, "C33": 224, "C44": 63.1, "C14": 7.6, "C15": 15.6}, "density_g_per_cm3": 5.33, "hydrostatic_bulk_modulus_GPa": 134, "bulk_modulus_bounds_GPa": [134, 135], "shear_modulus_bounds_GPa": [65.5, 70.4], "universal_anisotropy_index": 0.39, "bulk_over_shear_modulus": 1.98, "young_moduli_along_x_y_z_GPa": [184, 184, 194], "linear_compressibilities_along_x_y_z_per_TPa": [2.23, 2.23, 3.02], "longitudinal_sound_speed_km_per_s": 6.5, "transverse_sound_speed_km_per_s": 3.57, "mean_sound_speed_km_per_s": 3.98, "debye_temperature_K": 525, "minimum_lattice_thermal_conductivity_W_per_m_K": 1.5}, "ground_state": {"method": "r²SCAN", "program": "dft", "energy_above_hull_meV_per_atom": 83, "magnetic_order": "none"}, "run_times": {"this_property": ["r²SCAN relaxation in a fixed cell for the elastic constants, 5 runs (10 atoms, 196 k-points): from 7 s (3 steps) to 22 s (6 steps) on 16 vCPUs (AMD EPYC), summing to 79 s."]}}